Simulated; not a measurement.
{"subject": "A step of wet etching: the Si–N bond of Si(NH₂)₃–NHSiH₃, attacked in water by water, helped by H₂SO₄, with 3 further water molecules", "context": "The cluster is a free molecule that stands for one site of silicon nitride, with no lattice to hold it. The etchant is met in hot sulfuric acid. Clusters and etchants are crossed systematically, so this needn't be a workable etch, and one step's rate isn't a film's etch rate.", "cluster_smiles": "N[Si:1](N)(N)[NH:2][SiH3]", "etchant_smiles": "[OH2:3].OS(O)(=O)=O", "numbered_atoms": "1 is the centre, 2 leaves it, and 3 or an atom like it attacks. Protons on N, O, S and halogens are free to move, so the names are of the starting forms.", "total_charge": 0, "method": {"search": "A learned potential (OrbMol-v2), with a correction for the solvent that we fitted to DFT, searched at random for the complexes, intermediates and saddles, with protons passing directly or by way of the other molecules. It kept only paths on which the named etchant breaks the named bond, though a water may bind the centre too, and which leave the cluster's other bonds whole. So an attack by another of the molecules, on another bond or on a capping group may be faster. Most of that search ran on a quicker network that we taught to copy the potential, which then refined the lowest. All structures are closed shells, so no path by way of radicals, or of the solid's own electrons and holes, was searched.", "structures_and_vibrations": "B3LYP-D4 in PySCF, in a C-PCM continuum of water with SMD's radii (but at least 2 Å for metals), then converged the lowest candidates, followed each saddle downhill to both its ends by relaxations in short steps, and gave the vibrations, by differences of its forces. Its basis is def2-SVP on H to F, and def2-TZVP on heavier atoms without the main groups' f functions, with diffuse functions on N, chalcogens and halogens. Every structure, vibration and energy here is from DFT or beyond. ", "energies": "Final energies are single points by PySCF, in the def2-TZVPD basis with density fitting, in SMD's continuum of water at 25 °C, with SMD18's radii for Br and I and at least 2 Å for each metal. Elements past Kr have def2's scalar-relativistic core potentials, and there is no other relativity, no spin–orbit coupling and no counterpoise correction. The second continuum is C-PCM, with 1.2 times the van der Waals radii (1.32 Å for H, and at least 2.4 Å for metals) and no surface tensions. The values in a vacuum are on the same structures. There most ions with two or more negative charges don't bind their last electrons, which only the basis holds in. CCSD(T) is a composite estimate of its basis limit in a vacuum, with ωB97M-V's solvation energy added: Hartree–Fock in quadruple zeta, MP2's correlation extrapolated from triple and quadruple zeta (both by PySCF), and Psi4's DLPNO-CCSD(T) less its local MP2 in triple zeta, with its normal cut-offs, but for a tight one on pairs and looser ones on triples. The bases are jun-cc-pV(n+d)Z for H, B to F and Al to Cl, cc-pwCVnZ for the d block, and aug-cc-pwCVnZ less its highest diffuse shell for the heavier p block, with core potentials from Cu on. The d block's outer cores and the heavier p block's d shells are correlated, and other cores are frozen. On 14 small reactions of ours, the local approximation was 0.014 eV (0.6% of their mean size) from canonical CCSD(T) on average, and at most 0.04 eV (3%), and bound every complex a little too weakly.", "charges_and_bond_orders": "Charges, Wiberg's bond orders (both in intrinsic atomic orbitals) and frontier levels are ωB97M-V's in SMD. Atoms are numbered by their lines in that point's own structure, and angles are in degrees.", "free_energies": "A free energy adds to each method's energy the zero-point and thermal terms of a rigid rotor and harmonic oscillator, with Grimme's free-rotor entropy for soft modes, at 1 mol/L. Each state is the lowest arrangement that was found for it, with no symmetry number or entropy of conformers, so values are for one bond. Changes of conformer and of hydrogen bonds, the moves of protons away from an intermediate's centre or within the reactants' and products' complexes, and a metal's uptake of water are all taken to be fast.", "barriers_and_rates": "The barrier is the largest rise in free energy along the path, from the separate reactants, their complex, or any intermediate that is reached before that rise's top. B3LYP-D4, with estimated thermal terms, judges which minima off the path are so reached. But where such a minimum seemed deep enough to raise the barrier, and its way in lay within about 30 kJ/mol of that top, ωB97M-V at 25 °C settles it for all methods. Every method's barrier is along the path that is lowest by ωB97M-V, which needn't be its own lowest. Rates are Eyring's, with no tunnelling or recrossing. The continuum is that of pure water at 25 °C at every temperature, which is a rough stand-in for a hot or concentrated bath, and its own entropy is counted in the energy. Bringing molecules together costs a gas's entropy here, so a barrier from the separate reactants probably grows too fast with temperature, by roughly 15 kJ/mol in 100 K, and these rates give no reliable activation energy."}, "known_errors": "These calculations missed their check against measurements, in every method. On 31 measured rates of molecules in water, ωB97M-V's barriers are 13 kJ/mol (17%) off on average, which is over a hundredfold in rate. It orders 49 of 53 clearly different pairs of molecules' rates rightly, but its differences are about as far off as the measured ones are large. Against 19 etch rates of Si, Ge and their compounds, each taken as one site's barrier, it's 27 kJ/mol (30%) off, and orders only 16 of 21 clear pairs rightly, so it doesn't predict selectivities. Its 22 activation energies are 30 kJ/mol (51%) too low on average. No molecule tested an oxidation, fluoride's attack on Si, or any bond of Si or Ge but Si–O, and nothing tested HfO₂, ZrO₂, a low-k film or any III–V compound but AlN. For Si–N bonds, ωB97M-V's barriers are 38 kJ/mol (40%) too low on average against six etch rates of silicon nitride, and they wrongly make it faster than silica in dilute HF. Water's own path also runs in such a bath, so a barrier above water's doesn't mean that this etchant slows the step. In our own tests, three new searches in place of the one, with an earlier and less thorough way of following them up, moved 102 barriers by 4 kJ/mol (6%) on average, 13 of them by over 10, and by at most 26. Converging and vibrating the structures again in a triple-zeta basis on every atom moved 21 smaller cases' barriers by 1.2 kJ/mol (1.4%) on average, and by at most 4. The forces leave out the grid's response. Adding it, on a finer grid, moved 34 structures' free energies by 0.3 kJ/mol on average (0.4% of a typical barrier), and by at most 3.", "separate_reactants": {"about": "The zero of every level is the cluster alone at 1 mol/L, and the etchant together with its waters at 1 mol/L, each in the continuum. That leaves out the coming together of HSO₄⁻ and H₃O⁺ from a dilute bath, whose free energy is +13 kJ/mol by ωB97M-V at 1 mol/L, from three waters round each.", "cluster": {"centre": "Si2", "centre's_charge": 1.74, "centre's_neighbours": [{"atoms": "Si2–N5", "group": "NH(Si), which leaves", "length_ang": 1.733, "bond_order": 0.74, "charge": -1.2, "hydrogen_bonds_accepted": 0}, {"atoms": "Si2–N1", "group": "NH₂", "length_ang": 1.723, "bond_order": 0.79, "charge": -1.05, "hydrogen_bonds_accepted": 0, "angle_from_the_leaving_atom": 103}, {"atoms": "Si2–N3", "group": "NH₂", "length_ang": 1.719, "bond_order": 0.81, "charge": -1.06, "hydrogen_bonds_accepted": 0, "angle_from_the_leaving_atom": 121}, {"atoms": "Si2–N4", "group": "NH₂", "length_ang": 1.72, "bond_order": 0.81, "charge": -1.05, "hydrogen_bonds_accepted": 0, "angle_from_the_leaving_atom": 104}], "highest_filled_eV": -9.282, "lowest_empty_eV": 0.824}, "etchant_with_its_waters": {"molecules": "HSO₄⁻ + H₃O⁺ + 3 H₂O", "highest_filled_eV": -10.392}}, "mechanism": "associative: the centre takes a new group, and the bond breaks afterwards", "lowest_path_found": [{"point": "the reactants' complex", "molecules": "Si₂H₁₂N₄²⁺ + SO₄²⁻ + 4 H₂O", "free_energy_at_25_C_kJ_per_mol": {"ωB97M-V": -35.3, "PBE0-D3(BJ)": -44.8, "r²SCAN-D4": -38.6, "LC-ωPBE-D3(BJ)": -43.7, "ωB97M-V in C-PCM": -31.8}, "energy_without_thermal_terms_by_ωB97M-V_kJ_per_mol": -99.0, "centre": "Si2", "centre's_charge": 1.8, "centre's_neighbours": [{"atoms": "Si2–N5", "group": "NH(Si), which leaves", "length_ang": 1.674, "bond_order": 0.91, "charge": -1.19, "hydrogen_bonds_accepted": 0}, {"atoms": "Si2–N1", "group": "NH₃", "length_ang": 1.806, "bond_order": 0.61, "charge": -0.82, "hydrogen_bonds_accepted": 0, "angle_from_the_leaving_atom": 114}, {"atoms": "Si2–N3", "group": "NH₃", "length_ang": 1.814, "bond_order": 0.59, "charge": -0.81, "hydrogen_bonds_accepted": 0, "angle_from_the_leaving_atom": 107}, {"atoms": "Si2–N4", "group": "NH₂", "length_ang": 1.671, "bond_order": 0.94, "charge": -1.03, "hydrogen_bonds_accepted": 0, "angle_from_the_leaving_atom": 114}]}, {"point": "saddle 1", "what": "Between the two ends of its descents, Si2–O15 forms.", "unstable_mode_per_cm": "45i", "that_mode_mostly_changes": ["Si2–O15"], "free_energy_at_25_C_kJ_per_mol": {"ωB97M-V": -32.2, "PBE0-D3(BJ)": -30.9, "r²SCAN-D4": -29.7, "LC-ωPBE-D3(BJ)": -37.7, "ωB97M-V in C-PCM": -30.5}, "energy_without_thermal_terms_by_ωB97M-V_kJ_per_mol": -100.2, "centre": "Si2", "centre's_charge": 1.77, "centre's_neighbours": [{"atoms": "Si2–N5", "group": "NH(Si), which leaves", "length_ang": 1.683, "bond_order": 0.86, "charge": -1.2, "hydrogen_bonds_accepted": 0}, {"atoms": "Si2–N1", "group": "NH₃", "length_ang": 1.845, "bond_order": 0.57, "charge": -0.78, "hydrogen_bonds_accepted": 0, "angle_from_the_leaving_atom": 103}, {"atoms": "Si2–N3", "group": "NH₃", "length_ang": 1.822, "bond_order": 0.59, "charge": -0.8, "hydrogen_bonds_accepted": 0, "angle_from_the_leaving_atom": 114}, {"atoms": "Si2–N4", "group": "NH₂", "length_ang": 1.673, "bond_order": 0.93, "charge": -1.03, "hydrogen_bonds_accepted": 0, "angle_from_the_leaving_atom": 123}, {"atoms": "Si2–O15", "group": "OH₂", "length_ang": 2.588, "bond_order": 0.12, "charge": -0.77, "hydrogen_bonds_accepted": 0, "angle_from_the_leaving_atom": 80}]}, {"point": "intermediate 1", "what": "an adduct", "molecules": "Si₂H₁₄N₄O²⁺ + SO₄²⁻ + 3 H₂O", "free_energy_at_25_C_kJ_per_mol": {"ωB97M-V": -61.4, "PBE0-D3(BJ)": -62.0, "r²SCAN-D4": -65.5, "LC-ωPBE-D3(BJ)": -70.6, "ωB97M-V in C-PCM": -57.8}, "energy_without_thermal_terms_by_ωB97M-V_kJ_per_mol": -136.8, "centre": "Si2", "centre's_charge": 1.73, "centre's_neighbours": [{"atoms": "Si2–N5", "group": "NH(Si), which leaves", "length_ang": 1.716, "bond_order": 0.8, "charge": -1.18, "hydrogen_bonds_accepted": 0}, {"atoms": "Si2–N1", "group": "NH₃", "length_ang": 1.95, "bond_order": 0.47, "charge": -0.77, "hydrogen_bonds_accepted": 0, "angle_from_the_leaving_atom": 94}, {"atoms": "Si2–N3", "group": "NH₃", "length_ang": 1.879, "bond_order": 0.53, "charge": -0.78, "hydrogen_bonds_accepted": 0, "angle_from_the_leaving_atom": 112}, {"atoms": "Si2–N4", "group": "NH₂", "length_ang": 1.697, "bond_order": 0.88, "charge": -1.02, "hydrogen_bonds_accepted": 0, "angle_from_the_leaving_atom": 127}, {"atoms": "Si2–O15", "group": "OH₂", "length_ang": 1.848, "bond_order": 0.45, "charge": -0.73, "hydrogen_bonds_accepted": 0, "angle_from_the_leaving_atom": 92}]}, {"point": "saddle 2", "what": "Between the two ends of its descents, H34 moves from O15 to O8.", "unstable_mode_per_cm": "683i", "that_mode_mostly_changes": ["O15–H34", "O8–H34"], "free_energy_at_25_C_kJ_per_mol": {"ωB97M-V": -67.2, "PBE0-D3(BJ)": -69.2, "r²SCAN-D4": -73.6, "LC-ωPBE-D3(BJ)": -75.2, "ωB97M-V in C-PCM": -70.2}, "energy_without_thermal_terms_by_ωB97M-V_kJ_per_mol": -134.2, "note": "By ωB97M-V, with the thermal terms, it lies under a neighbouring minimum, and so is no barrier from that side.", "centre": "Si2", "centre's_charge": 1.73, "centre's_neighbours": [{"atoms": "Si2–N5", "group": "NH(Si), which leaves", "length_ang": 1.724, "bond_order": 0.8, "charge": -1.18, "hydrogen_bonds_accepted": 0}, {"atoms": "Si2–N1", "group": "NH₃", "length_ang": 1.99, "bond_order": 0.44, "charge": -0.77, "hydrogen_bonds_accepted": 0, "angle_from_the_leaving_atom": 90}, {"atoms": "Si2–N3", "group": "NH₃", "length_ang": 1.877, "bond_order": 0.52, "charge": -0.79, "hydrogen_bonds_accepted": 0, "angle_from_the_leaving_atom": 115}, {"atoms": "Si2–N4", "group": "NH₂", "length_ang": 1.7, "bond_order": 0.87, "charge": -1.03, "hydrogen_bonds_accepted": 0, "angle_from_the_leaving_atom": 130}, {"atoms": "Si2–O15", "group": "OH", "length_ang": 1.791, "bond_order": 0.51, "charge": -0.79, "hydrogen_bonds_accepted": 1, "angle_from_the_leaving_atom": 92}], "other_changing_bonds": [{"atoms": "O8–H34", "length_ang": 1.194, "bond_order": 0.44}, {"atoms": "O15–H34", "length_ang": 1.22, "bond_order": 0.4}]}, {"point": "intermediate 2", "what": "an adduct", "molecules": "Si₂H₁₃N₄O⁺ + HSO₄⁻ + 3 H₂O", "free_energy_at_25_C_kJ_per_mol": {"ωB97M-V": -90.3, "PBE0-D3(BJ)": -93.6, "r²SCAN-D4": -97.1, "LC-ωPBE-D3(BJ)": -97.2, "ωB97M-V in C-PCM": -89.2}, "energy_without_thermal_terms_by_ωB97M-V_kJ_per_mol": -168.6, "centre": "Si2", "centre's_charge": 1.74, "centre's_neighbours": [{"atoms": "Si2–N5", "group": "NH(Si), which leaves", "length_ang": 1.732, "bond_order": 0.78, "charge": -1.18, "hydrogen_bonds_accepted": 0}, {"atoms": "Si2–N1", "group": "NH₂", "length_ang": 1.746, "bond_order": 0.76, "charge": -1.01, "hydrogen_bonds_accepted": 1, "angle_from_the_leaving_atom": 123}, {"atoms": "Si2–N3", "group": "NH₃", "length_ang": 1.99, "bond_order": 0.43, "charge": -0.76, "hydrogen_bonds_accepted": 0, "angle_from_the_leaving_atom": 93}, {"atoms": "Si2–N4", "group": "NH₃", "length_ang": 1.96, "bond_order": 0.46, "charge": -0.77, "hydrogen_bonds_accepted": 0, "angle_from_the_leaving_atom": 92}, {"atoms": "Si2–O14", "group": "OH", "length_ang": 1.667, "bond_order": 0.71, "charge": -0.9, "hydrogen_bonds_accepted": 1, "angle_from_the_leaving_atom": 119}]}, {"point": "saddle 3", "what": "Between the two ends of its descents, H19 moves from O8 to N3.", "unstable_mode_per_cm": "182i", "that_mode_mostly_changes": ["N3–H19", "O8–H19"], "free_energy_at_25_C_kJ_per_mol": {"ωB97M-V": -88.2, "PBE0-D3(BJ)": -89.5, "r²SCAN-D4": -94.7, "LC-ωPBE-D3(BJ)": -95.2, "ωB97M-V in C-PCM": -84.3}, "energy_without_thermal_terms_by_ωB97M-V_kJ_per_mol": -162.8, "centre": "Si2", "centre's_charge": 1.75, "centre's_neighbours": [{"atoms": "Si2–N5", "group": "NH(Si), which leaves", "length_ang": 1.727, "bond_order": 0.79, "charge": -1.18, "hydrogen_bonds_accepted": 0}, {"atoms": "Si2–N1", "group": "NH₃", "length_ang": 1.977, "bond_order": 0.44, "charge": -0.76, "hydrogen_bonds_accepted": 0, "angle_from_the_leaving_atom": 91}, {"atoms": "Si2–N3", "group": "NH₂", "length_ang": 1.778, "bond_order": 0.68, "charge": -0.95, "hydrogen_bonds_accepted": 1, "angle_from_the_leaving_atom": 121}, {"atoms": "Si2–N4", "group": "NH₃", "length_ang": 1.969, "bond_order": 0.45, "charge": -0.76, "hydrogen_bonds_accepted": 0, "angle_from_the_leaving_atom": 93}, {"atoms": "Si2–O7", "group": "OH", "length_ang": 1.651, "bond_order": 0.76, "charge": -0.93, "hydrogen_bonds_accepted": 0, "angle_from_the_leaving_atom": 122}], "other_changing_bonds": [{"atoms": "N3–H19", "length_ang": 1.462, "bond_order": 0.29}, {"atoms": "O8–H19", "length_ang": 1.102, "bond_order": 0.55}]}, {"point": "intermediate 3", "what": "an adduct", "molecules": "Si₂H₁₄N₄O²⁺ + SO₄²⁻ + 3 H₂O", "free_energy_at_25_C_kJ_per_mol": {"ωB97M-V": -104.0, "PBE0-D3(BJ)": -108.2, "r²SCAN-D4": -108.4, "LC-ωPBE-D3(BJ)": -113.6, "ωB97M-V in C-PCM": -103.5}, "energy_without_thermal_terms_by_ωB97M-V_kJ_per_mol": -184.9, "centre": "Si2", "centre's_charge": 1.76, "centre's_neighbours": [{"atoms": "Si2–N5", "group": "NH(Si), which leaves", "length_ang": 1.71, "bond_order": 0.84, "charge": -1.17, "hydrogen_bonds_accepted": 0}, {"atoms": "Si2–N1", "group": "NH₃", "length_ang": 1.953, "bond_order": 0.47, "charge": -0.77, "hydrogen_bonds_accepted": 0, "angle_from_the_leaving_atom": 92}, {"atoms": "Si2–N3", "group": "NH₃", "length_ang": 1.858, "bond_order": 0.55, "charge": -0.8, "hydrogen_bonds_accepted": 0, "angle_from_the_leaving_atom": 118}, {"atoms": "Si2–N4", "group": "NH₃", "length_ang": 1.96, "bond_order": 0.47, "charge": -0.78, "hydrogen_bonds_accepted": 0, "angle_from_the_leaving_atom": 93}, {"atoms": "Si2–O7", "group": "OH", "length_ang": 1.639, "bond_order": 0.78, "charge": -0.94, "hydrogen_bonds_accepted": 0, "angle_from_the_leaving_atom": 125}]}, {"point": "saddle 4", "what": "Between the two ends of its descents, Si2–O14 forms.", "unstable_mode_per_cm": "83i", "that_mode_mostly_changes": ["Si2–O14"], "free_energy_at_25_C_kJ_per_mol": {"ωB97M-V": -67.8, "PBE0-D3(BJ)": -65.7, "r²SCAN-D4": -69.0, "LC-ωPBE-D3(BJ)": -73.1, "ωB97M-V in C-PCM": -67.2}, "energy_without_thermal_terms_by_ωB97M-V_kJ_per_mol": -153.1, "centre": "Si2", "centre's_charge": 1.76, "centre's_neighbours": [{"atoms": "Si2–N5", "group": "NH(Si), which leaves", "length_ang": 1.709, "bond_order": 0.81, "charge": -1.19, "hydrogen_bonds_accepted": 0}, {"atoms": "Si2–N1", "group": "NH₃", "length_ang": 1.925, "bond_order": 0.51, "charge": -0.77, "hydrogen_bonds_accepted": 0, "angle_from_the_leaving_atom": 107}, {"atoms": "Si2–N3", "group": "NH₃", "length_ang": 1.917, "bond_order": 0.52, "charge": -0.78, "hydrogen_bonds_accepted": 0, "angle_from_the_leaving_atom": 97}, {"atoms": "Si2–N4", "group": "NH₃", "length_ang": 1.913, "bond_order": 0.52, "charge": -0.77, "hydrogen_bonds_accepted": 0, "angle_from_the_leaving_atom": 107}, {"atoms": "Si2–O7", "group": "OH", "length_ang": 1.682, "bond_order": 0.69, "charge": -0.92, "hydrogen_bonds_accepted": 0, "angle_from_the_leaving_atom": 99}, {"atoms": "Si2–O14", "group": "OH₂", "length_ang": 2.892, "bond_order": 0.07, "charge": -0.81, "hydrogen_bonds_accepted": 0, "angle_from_the_leaving_atom": 169}]}, {"point": "intermediate 4", "what": "an adduct", "molecules": "Si₂H₁₆N₄O₂²⁺ + SO₄²⁻ + 2 H₂O", "free_energy_at_25_C_kJ_per_mol": {"ωB97M-V": -100.6, "PBE0-D3(BJ)": -99.5, "r²SCAN-D4": -104.2, "LC-ωPBE-D3(BJ)": -111.9, "ωB97M-V in C-PCM": -94.5}, "energy_without_thermal_terms_by_ωB97M-V_kJ_per_mol": -188.3, "centre": "Si2", "centre's_charge": 1.73, "centre's_neighbours": [{"atoms": "Si2–N5", "group": "NH(Si), which leaves", "length_ang": 1.773, "bond_order": 0.69, "charge": -1.19, "hydrogen_bonds_accepted": 0}, {"atoms": "Si2–N1", "group": "NH₃", "length_ang": 1.974, "bond_order": 0.45, "charge": -0.75, "hydrogen_bonds_accepted": 0, "angle_from_the_leaving_atom": 92}, {"atoms": "Si2–N3", "group": "NH₃", "length_ang": 1.956, "bond_order": 0.48, "charge": -0.76, "hydrogen_bonds_accepted": 0, "angle_from_the_leaving_atom": 174}, {"atoms": "Si2–N4", "group": "NH₃", "length_ang": 1.952, "bond_order": 0.47, "charge": -0.76, "hydrogen_bonds_accepted": 0, "angle_from_the_leaving_atom": 93}, {"atoms": "Si2–O7", "group": "OH", "length_ang": 1.71, "bond_order": 0.64, "charge": -0.94, "hydrogen_bonds_accepted": 0, "angle_from_the_leaving_atom": 99}, {"atoms": "Si2–O14", "group": "OH₂", "length_ang": 1.871, "bond_order": 0.43, "charge": -0.71, "hydrogen_bonds_accepted": 0, "angle_from_the_leaving_atom": 88}]}, {"point": "saddle 5", "what": "Between the two ends of its descents, H33 moves from O14 to O12.", "unstable_mode_per_cm": "682i", "that_mode_mostly_changes": ["O14–H33", "O12–H33"], "free_energy_at_25_C_kJ_per_mol": {"ωB97M-V": -109.9, "PBE0-D3(BJ)": -107.1, "r²SCAN-D4": -115.1, "LC-ωPBE-D3(BJ)": -120.2, "ωB97M-V in C-PCM": -107.0}, "energy_without_thermal_terms_by_ωB97M-V_kJ_per_mol": -188.9, "note": "By ωB97M-V, with the thermal terms, it lies under a neighbouring minimum, and so is no barrier from that side.", "centre": "Si2", "centre's_charge": 1.73, "centre's_neighbours": [{"atoms": "Si2–N5", "group": "NH(Si), which leaves", "length_ang": 1.779, "bond_order": 0.68, "charge": -1.19, "hydrogen_bonds_accepted": 0}, {"atoms": "Si2–N1", "group": "NH₃", "length_ang": 1.984, "bond_order": 0.44, "charge": -0.76, "hydrogen_bonds_accepted": 0, "angle_from_the_leaving_atom": 93}, {"atoms": "Si2–N3", "group": "NH₃", "length_ang": 1.971, "bond_order": 0.46, "charge": -0.75, "hydrogen_bonds_accepted": 0, "angle_from_the_leaving_atom": 179}, {"atoms": "Si2–N4", "group": "NH₃", "length_ang": 1.965, "bond_order": 0.45, "charge": -0.76, "hydrogen_bonds_accepted": 0, "angle_from_the_leaving_atom": 93}, {"atoms": "Si2–O7", "group": "OH", "length_ang": 1.723, "bond_order": 0.63, "charge": -0.95, "hydrogen_bonds_accepted": 0, "angle_from_the_leaving_atom": 97}, {"atoms": "Si2–O14", "group": "OH", "length_ang": 1.805, "bond_order": 0.5, "charge": -0.78, "hydrogen_bonds_accepted": 1, "angle_from_the_leaving_atom": 90}], "other_changing_bonds": [{"atoms": "O12–H33", "length_ang": 1.194, "bond_order": 0.44}, {"atoms": "O14–H33", "length_ang": 1.219, "bond_order": 0.4}]}, {"point": "intermediate 5", "what": "an adduct", "molecules": "Si₂H₁₅N₄O₂⁺ + HSO₄⁻ + 2 H₂O", "free_energy_at_25_C_kJ_per_mol": {"ωB97M-V": -113.4, "PBE0-D3(BJ)": -108.6, "r²SCAN-D4": -114.7, "LC-ωPBE-D3(BJ)": -122.1, "ωB97M-V in C-PCM": -113.7}, "energy_without_thermal_terms_by_ωB97M-V_kJ_per_mol": -195.6, "centre": "Si2", "centre's_charge": 1.73, "centre's_neighbours": [{"atoms": "Si2–N5", "group": "NH(Si), which leaves", "length_ang": 1.78, "bond_order": 0.68, "charge": -1.19, "hydrogen_bonds_accepted": 0}, {"atoms": "Si2–N1", "group": "NH₃", "length_ang": 1.991, "bond_order": 0.43, "charge": -0.75, "hydrogen_bonds_accepted": 0, "angle_from_the_leaving_atom": 94}, {"atoms": "Si2–N3", "group": "NH₃", "length_ang": 1.992, "bond_order": 0.45, "charge": -0.75, "hydrogen_bonds_accepted": 0, "angle_from_the_leaving_atom": 179}, {"atoms": "Si2–N4", "group": "NH₃", "length_ang": 1.97, "bond_order": 0.45, "charge": -0.75, "hydrogen_bonds_accepted": 0, "angle_from_the_leaving_atom": 94}, {"atoms": "Si2–O7", "group": "OH", "length_ang": 1.745, "bond_order": 0.59, "charge": -0.9, "hydrogen_bonds_accepted": 1, "angle_from_the_leaving_atom": 96}, {"atoms": "Si2–O14", "group": "OH", "length_ang": 1.751, "bond_order": 0.56, "charge": -0.86, "hydrogen_bonds_accepted": 1, "angle_from_the_leaving_atom": 91}]}, {"point": "saddle 6", "what": "Between the two ends of its descents, H22 moves from O8 to N5.", "unstable_mode_per_cm": "37, which isn't imaginary", "that_mode_mostly_changes": ["N5–H22"], "free_energy_at_25_C_kJ_per_mol": {"ωB97M-V": -88.4, "PBE0-D3(BJ)": -79.6, "r²SCAN-D4": -84.2, "LC-ωPBE-D3(BJ)": -92.6, "ωB97M-V in C-PCM": -92.3}, "energy_without_thermal_terms_by_ωB97M-V_kJ_per_mol": -164.7, "centre": "Si2", "centre's_charge": 1.73, "centre's_neighbours": [{"atoms": "Si2–N5", "group": "NH(Si), which leaves", "length_ang": 1.792, "bond_order": 0.65, "charge": -1.19, "hydrogen_bonds_accepted": 0}, {"atoms": "Si2–N1", "group": "NH₃", "length_ang": 1.986, "bond_order": 0.43, "charge": -0.76, "hydrogen_bonds_accepted": 0, "angle_from_the_leaving_atom": 91}, {"atoms": "Si2–N3", "group": "NH₃", "length_ang": 1.966, "bond_order": 0.46, "charge": -0.76, "hydrogen_bonds_accepted": 0, "angle_from_the_leaving_atom": 89}, {"atoms": "Si2–N4", "group": "NH₃", "length_ang": 1.992, "bond_order": 0.42, "charge": -0.75, "hydrogen_bonds_accepted": 0, "angle_from_the_leaving_atom": 90}, {"atoms": "Si2–O7", "group": "OH", "length_ang": 1.754, "bond_order": 0.6, "charge": -0.95, "hydrogen_bonds_accepted": 0, "angle_from_the_leaving_atom": 175}, {"atoms": "Si2–O14", "group": "OH", "length_ang": 1.736, "bond_order": 0.6, "charge": -0.93, "hydrogen_bonds_accepted": 0, "angle_from_the_leaving_atom": 90}], "other_changing_bonds": [{"atoms": "N5–H22", "length_ang": 5.542, "bond_order": 0}]}, {"point": "intermediate 6", "what": "an adduct", "molecules": "Si₂H₁₆N₄O₂²⁺ + SO₄²⁻ + 2 H₂O", "free_energy_at_25_C_kJ_per_mol": {"ωB97M-V": -135.6, "PBE0-D3(BJ)": -134.1, "r²SCAN-D4": -135.1, "LC-ωPBE-D3(BJ)": -148.3, "ωB97M-V in C-PCM": -128.5}, "energy_without_thermal_terms_by_ωB97M-V_kJ_per_mol": -228.1, "centre": "Si2", "centre's_charge": 1.74, "centre's_neighbours": [{"atoms": "Si2–N5", "group": "NH₂(Si), which leaves", "length_ang": 1.948, "bond_order": 0.48, "charge": -0.95, "hydrogen_bonds_accepted": 0}, {"atoms": "Si2–N1", "group": "NH₃", "length_ang": 1.942, "bond_order": 0.49, "charge": -0.77, "hydrogen_bonds_accepted": 0, "angle_from_the_leaving_atom": 87}, {"atoms": "Si2–N3", "group": "NH₃", "length_ang": 1.947, "bond_order": 0.47, "charge": -0.76, "hydrogen_bonds_accepted": 0, "angle_from_the_leaving_atom": 88}, {"atoms": "Si2–N4", "group": "NH₃", "length_ang": 1.964, "bond_order": 0.46, "charge": -0.76, "hydrogen_bonds_accepted": 0, "angle_from_the_leaving_atom": 88}, {"atoms": "Si2–O7", "group": "OH", "length_ang": 1.718, "bond_order": 0.62, "charge": -0.92, "hydrogen_bonds_accepted": 0, "angle_from_the_leaving_atom": 89}, {"atoms": "Si2–O14", "group": "OH", "length_ang": 1.72, "bond_order": 0.63, "charge": -0.94, "hydrogen_bonds_accepted": 0, "angle_from_the_leaving_atom": 174}]}, {"point": "saddle 7", "what": "Between the two ends of its descents, Si2–N5 breaks.", "unstable_mode_per_cm": "84i", "that_mode_mostly_changes": ["Si2–N5"], "free_energy_at_25_C_kJ_per_mol": {"ωB97M-V": -104.0, "PBE0-D3(BJ)": -99.9, "r²SCAN-D4": -107.1, "LC-ωPBE-D3(BJ)": -109.8, "ωB97M-V in C-PCM": -94.9}, "energy_without_thermal_terms_by_ωB97M-V_kJ_per_mol": -192.1, "centre": "Si2", "centre's_charge": 1.8, "centre's_neighbours": [{"atoms": "Si2–N5", "group": "NH₂(Si), which leaves", "length_ang": 2.814, "bond_order": 0.11, "charge": -1.02, "hydrogen_bonds_accepted": 0}, {"atoms": "Si2–N1", "group": "NH₃", "length_ang": 1.912, "bond_order": 0.51, "charge": -0.78, "hydrogen_bonds_accepted": 0, "angle_from_the_leaving_atom": 86}, {"atoms": "Si2–N3", "group": "NH₃", "length_ang": 1.924, "bond_order": 0.48, "charge": -0.75, "hydrogen_bonds_accepted": 0, "angle_from_the_leaving_atom": 82}, {"atoms": "Si2–N4", "group": "NH₃", "length_ang": 1.899, "bond_order": 0.53, "charge": -0.77, "hydrogen_bonds_accepted": 0, "angle_from_the_leaving_atom": 71}, {"atoms": "Si2–O7", "group": "OH", "length_ang": 1.645, "bond_order": 0.75, "charge": -0.95, "hydrogen_bonds_accepted": 0, "angle_from_the_leaving_atom": 172}, {"atoms": "Si2–O14", "group": "OH", "length_ang": 1.669, "bond_order": 0.72, "charge": -0.89, "hydrogen_bonds_accepted": 0, "angle_from_the_leaving_atom": 77}]}, {"point": "the products' complex", "molecules": "SiH₁₁N₃O₂²⁺ + SO₄²⁻ + SiH₅N + 2 H₂O", "free_energy_at_25_C_kJ_per_mol": {"ωB97M-V": -128.5, "PBE0-D3(BJ)": -128.5, "r²SCAN-D4": -135.9, "LC-ωPBE-D3(BJ)": -135.9, "ωB97M-V in C-PCM": -124.9}, "energy_without_thermal_terms_by_ωB97M-V_kJ_per_mol": -210.1, "centre": "Si2", "centre's_charge": 1.82, "centre's_neighbours": [{"atoms": "Si2–N5", "group": "NH₂(Si), which leaves", "length_ang": 3.903, "bond_order": 0, "charge": -1.02, "hydrogen_bonds_accepted": 1}, {"atoms": "Si2–N1", "group": "NH₃", "length_ang": 1.862, "bond_order": 0.55, "charge": -0.8, "hydrogen_bonds_accepted": 0}, {"atoms": "Si2–N3", "group": "NH₃", "length_ang": 1.938, "bond_order": 0.47, "charge": -0.78, "hydrogen_bonds_accepted": 0}, {"atoms": "Si2–N4", "group": "NH₃", "length_ang": 1.908, "bond_order": 0.5, "charge": -0.78, "hydrogen_bonds_accepted": 0}, {"atoms": "Si2–O7", "group": "OH", "length_ang": 1.632, "bond_order": 0.8, "charge": -0.92, "hydrogen_bonds_accepted": 0}, {"atoms": "Si2–O14", "group": "OH", "length_ang": 1.649, "bond_order": 0.76, "charge": -0.9, "hydrogen_bonds_accepted": 0}]}], "another_path": {"mechanism": "associative: the centre takes a new group, and the bond breaks afterwards", "points": ["the reactants' complex", "saddle 1", "intermediate 1", "saddle 2", "intermediate 2", {"point": "saddle 8", "what": "Between the two ends of its descents, H26 moves from O7 to N5.", "unstable_mode_per_cm": "896i", "that_mode_mostly_changes": ["N5–H26", "O7–H26"], "free_energy_at_25_C_kJ_per_mol": {"ωB97M-V": -71.3, "PBE0-D3(BJ)": -80.0, "r²SCAN-D4": -85.8, "LC-ωPBE-D3(BJ)": -83.2, "ωB97M-V in C-PCM": -64.0}, "energy_without_thermal_terms_by_ωB97M-V_kJ_per_mol": -151.5, "centre": "Si2", "centre's_charge": 1.74, "centre's_neighbours": [{"atoms": "Si2–N5", "group": "NH(Si), which leaves", "length_ang": 1.807, "bond_order": 0.61, "charge": -1.08, "hydrogen_bonds_accepted": 1}, {"atoms": "Si2–N1", "group": "NH₂", "length_ang": 1.703, "bond_order": 0.86, "charge": -1.03, "hydrogen_bonds_accepted": 0, "angle_from_the_leaving_atom": 119}, {"atoms": "Si2–N3", "group": "NH₃", "length_ang": 1.962, "bond_order": 0.45, "charge": -0.75, "hydrogen_bonds_accepted": 0, "angle_from_the_leaving_atom": 91}, {"atoms": "Si2–N4", "group": "NH₃", "length_ang": 1.973, "bond_order": 0.46, "charge": -0.77, "hydrogen_bonds_accepted": 0, "angle_from_the_leaving_atom": 90}, {"atoms": "Si2–O14", "group": "OH", "length_ang": 1.653, "bond_order": 0.75, "charge": -0.91, "hydrogen_bonds_accepted": 1, "angle_from_the_leaving_atom": 115}], "other_changing_bonds": [{"atoms": "N5–H26", "length_ang": 1.331, "bond_order": 0.39}, {"atoms": "O7–H26", "length_ang": 1.19, "bond_order": 0.45}]}, {"point": "intermediate 7", "what": "an adduct", "molecules": "Si₂H₁₄N₄O²⁺ + SO₄²⁻ + 3 H₂O", "free_energy_at_25_C_kJ_per_mol": {"ωB97M-V": -86.1, "PBE0-D3(BJ)": -88.3, "r²SCAN-D4": -89.9, "LC-ωPBE-D3(BJ)": -96.8, "ωB97M-V in C-PCM": -74.2}, "energy_without_thermal_terms_by_ωB97M-V_kJ_per_mol": -174.5, "centre": "Si2", "centre's_charge": 1.74, "centre's_neighbours": [{"atoms": "Si2–N5", "group": "NH₂(Si), which leaves", "length_ang": 1.854, "bond_order": 0.54, "charge": -0.97, "hydrogen_bonds_accepted": 0}, {"atoms": "Si2–N1", "group": "NH₂", "length_ang": 1.696, "bond_order": 0.89, "charge": -1.02, "hydrogen_bonds_accepted": 0, "angle_from_the_leaving_atom": 119}, {"atoms": "Si2–N3", "group": "NH₃", "length_ang": 1.958, "bond_order": 0.46, "charge": -0.76, "hydrogen_bonds_accepted": 0, "angle_from_the_leaving_atom": 90}, {"atoms": "Si2–N4", "group": "NH₃", "length_ang": 1.956, "bond_order": 0.47, "charge": -0.77, "hydrogen_bonds_accepted": 0, "angle_from_the_leaving_atom": 89}, {"atoms": "Si2–O14", "group": "OH", "length_ang": 1.645, "bond_order": 0.77, "charge": -0.91, "hydrogen_bonds_accepted": 1, "angle_from_the_leaving_atom": 110}]}, {"point": "held point 1", "what": "No lower saddle was found for this part, in which Si2–N5 breaks. In its place this is the structure relaxed with Si2–N5 held apart, from which DFT falls to the bonded side when it's let go.", "force_left_on_that_bond_eV_per_ang": 0.08, "free_energy_at_25_C_kJ_per_mol": {"ωB97M-V": -53.3, "PBE0-D3(BJ)": -55.7, "r²SCAN-D4": -60.4, "LC-ωPBE-D3(BJ)": -58.9, "ωB97M-V in C-PCM": -53.6}, "energy_without_thermal_terms_by_ωB97M-V_kJ_per_mol": -114.5, "centre": "Si2", "centre's_charge": 1.86, "centre's_neighbours": [{"atoms": "Si2–N5", "group": "NH₂(Si), which leaves", "length_ang": 3.417, "bond_order": 0, "charge": -1.04, "hydrogen_bonds_accepted": 0}, {"atoms": "Si2–N1", "group": "NH₃", "length_ang": 1.816, "bond_order": 0.59, "charge": -0.81, "hydrogen_bonds_accepted": 0, "angle_from_the_leaving_atom": 165}, {"atoms": "Si2–N3", "group": "NH₃", "length_ang": 1.815, "bond_order": 0.58, "charge": -0.82, "hydrogen_bonds_accepted": 0, "angle_from_the_leaving_atom": 66}, {"atoms": "Si2–N4", "group": "NH₂", "length_ang": 1.666, "bond_order": 0.93, "charge": -1.04, "hydrogen_bonds_accepted": 0, "angle_from_the_leaving_atom": 85}, {"atoms": "Si2–O7", "group": "OH", "length_ang": 1.593, "bond_order": 0.88, "charge": -0.91, "hydrogen_bonds_accepted": 0, "angle_from_the_leaving_atom": 72}], "other_imaginary_modes_counted_as_real_per_cm": ["18i"]}, "the products' complex"]}, "net_reaction": {"about": "That bond's reaction with the neutral reagent, between separate molecules in the continuum with no explicit water, each at 1 mol/L but for water, which is pure. Against eight measured equilibria, ωB97M-V's net reactions are 28 kJ/mol (109%) too favourable for the four in which HF replaces a borate's OH, and 6 (47%) off on average for the rest.", "smiles": "N[Si](N)(N)N[SiH3] + O >> N[SiH3] + N[Si](N)(N)O", "free_energy_at_25_C_kJ_per_mol": {"ωB97M-V": -40.0, "PBE0-D3(BJ)": -36.6, "r²SCAN-D4": -42.0, "LC-ωPBE-D3(BJ)": -35.9, "CCSD(T)": -38.2, "ωB97M-V in C-PCM": -43.5}, "energy_without_thermal_terms_by_ωB97M-V_kJ_per_mol": -24.2}, "other_saddles_or_held_points": {"about": "These are the structures' own B3LYP-D4 energies, with no thermal terms, above the reactants' complex. None is on the paths above.", "list": [{"between": ["an adduct", "a side reaction's product"], "is_a_saddle": true, "energy_kJ_per_mol": -19.7, "changing_bonds_ang": ["N–Si 2.65", "O–H 1.25", "O–H 1.16"]}, {"between": ["intermediate 6", "an adduct"], "is_a_saddle": true, "energy_kJ_per_mol": -11.2, "changing_bonds_ang": ["N–H 1.44", "O–H 1.12", "O–H 1.11", "O–H 1.32"]}, {"between": ["intermediate 7", "an adduct"], "is_a_saddle": true, "energy_kJ_per_mol": -1.4, "changing_bonds_ang": ["Si–O 2.54"]}]}, "starts_in_the_search": 9502, "doubts": ["Some of these results are doubtful; see the notes after them."], "series": ["Si–NHSiH₃, with NH₂ or OH on the centre, in which what changes is the number of OH groups on the centre", "Si–NHSiH₃, with NH₂ or F on the centre, in which what changes is the number of F groups on the centre", "Si–NHSiH₃, with NH₂ or H on the centre, in which what changes is the number of H groups on the centre", "Si–NHSiH₃, with NH₂ or CH₃ on the centre, in which what changes is the number of CH₃ groups on the centre", "Si–NHSiH₃, with NH₂ or SiH₃ on the centre, in which what changes is the number of SiH₃ groups on the centre", "Si–NHSiH₃, with NH₂ or OSiH₃ on the centre, in which what changes is the number of OSiH₃ groups on the centre", "Si(NH₂)–NHSiH₃, with NH₂ or NHSiH₃ on the centre, in which what changes is the number of NHSiH₃ groups on the centre", "Si(NH₂)₃ bound to N, in which what changes is the group that leaves", "Si(NH₂)₃ bound to SiH₃ through a bridge, in which what changes is the bridge", "Si(NH₂)₃–NHSiH₃ with each etchant"], "structures_ang": {"the separate cluster": ["N -0.501 1.489 0.628", "Si 0.413 0.029 0.599", "N 2.025 0.571 0.354", "N 0.536 -1.035 1.945", "N -0.399 -0.903 -0.616", "Si -1.293 -0.331 -1.976", "H -0.137 2.301 1.121", "H -1.515 1.454 0.710", "H 2.795 -0.093 0.399", "H 2.219 1.297 -0.332", "H -0.263 -1.604 2.216", "H 1.068 -0.753 2.766", "H -0.229 -1.908 -0.598", "H -1.598 -1.494 -2.849", "H -0.539 0.672 -2.774", "H -2.581 0.309 -1.592"], "the reactants' complex": ["N 0.014 -0.966 -1.202", "Si -0.802 -1.095 0.404", "N -1.415 0.605 0.566", "N -1.970 -2.276 0.220", "N 0.236 -1.358 1.691", "Si 0.813 -2.872 2.341", "O 1.832 0.973 2.452", "O 2.365 3.503 -0.817", "S 1.214 2.594 -0.858", "O 0.623 2.447 0.518", "O 1.649 1.233 -1.317", "O 0.160 3.098 -1.775", "O 3.407 -0.154 0.366", "O -2.231 1.832 -1.856", "O -1.927 -0.532 -3.157", "H 0.656 -0.126 -1.267", "H -0.672 -0.875 -2.000", "H -0.634 1.316 0.668", "H -1.949 0.944 -0.268", "H -2.429 -2.469 -0.669", "H -2.483 -2.661 1.010", "H 0.722 -0.530 2.073", "H -0.194 -3.504 3.230", "H 1.119 -3.822 1.243", "H 2.038 -2.575 3.117", "H 2.007 1.479 3.259", "H 1.443 1.612 1.805", "H 0.591 -1.795 -1.398", "H 3.036 0.145 1.220", "H 2.846 0.321 -0.285", "H -2.030 0.714 1.383", "H -2.952 2.473 -1.946", "H -1.386 2.355 -1.871", "H -2.116 0.381 -2.826", "H -1.581 -0.414 -4.055"], "saddle 1": ["N 1.249 -1.230 1.060", "Si -0.380 -0.365 1.130", "N 0.266 1.202 0.462", "N -0.708 -0.306 2.769", "N -1.319 -1.247 0.046", "Si -2.926 -1.885 0.210", "O -2.431 1.528 -1.670", "O 1.422 -0.261 -4.013", "S 0.779 -0.374 -2.697", "O 0.210 0.957 -2.285", "O 1.791 -0.768 -1.657", "O -0.307 -1.381 -2.701", "O 3.882 0.844 -1.084", "O 2.925 1.143 1.433", "O -2.493 1.127 1.062", "H 1.998 -0.736 1.571", "H 1.551 -1.262 0.058", "H 1.236 1.381 0.812", "H 0.301 1.196 -0.592", "H -0.157 -0.822 3.450", "H -1.556 0.094 3.157", "H -0.934 -1.363 -0.908", "H -3.934 -1.092 -0.538", "H -2.946 -3.264 -0.340", "H -3.294 -1.918 1.642", "H -1.531 1.255 -1.967", "H -3.033 0.893 -2.086", "H 1.204 -2.195 1.407", "H 4.694 0.334 -1.218", "H 3.145 0.244 -1.368", "H -0.316 2.000 0.735", "H 3.410 1.088 0.569", "H 3.335 1.867 1.928", "H -2.563 1.338 0.097", "H -2.570 1.976 1.523"], "intermediate 1": ["N -2.628 1.096 0.404", "Si -0.956 0.168 0.782", "N -0.173 1.183 -0.592", "N -1.711 -1.316 0.458", "N -0.753 0.909 2.316", "Si 0.129 0.339 3.700", "O -2.542 0.022 -2.364", "O 0.974 -2.406 -0.940", "S 0.701 -1.949 -2.347", "O -0.743 -2.090 -2.648", "O 1.521 -2.730 -3.283", "O 1.063 -0.491 -2.431", "O 2.796 0.716 0.940", "O 3.514 0.297 -1.610", "O 0.668 -0.702 0.929", "H -2.587 2.117 0.502", "H -3.393 0.778 1.008", "H 0.279 0.569 -1.316", "H -0.800 1.814 -1.100", "H -1.189 -2.177 0.322", "H -2.652 -1.393 0.086", "H -1.401 1.663 2.543", "H -0.111 -1.104 3.956", "H 1.594 0.534 3.573", "H -0.351 1.123 4.865", "H -1.879 -0.704 -2.451", "H -2.437 0.553 -3.167", "H -2.898 0.891 -0.573", "H 3.150 0.600 0.015", "H 3.489 0.391 1.535", "H 0.580 1.770 -0.212", "H 3.747 1.088 -2.120", "H 2.640 -0.001 -1.972", "H 0.830 -1.414 0.200", "H 1.530 -0.147 0.990"], "saddle 2": ["N -2.035 1.522 1.020", "Si -0.552 0.195 1.006", "N 0.220 1.286 -0.312", "N -1.640 -0.975 0.426", "N -0.142 0.622 2.625", "Si 0.787 -0.290 3.772", "O -1.928 -0.705 -3.134", "O 1.047 -2.308 -1.094", "S 1.697 -1.620 -2.311", "O 0.673 -1.521 -3.366", "O 2.833 -2.436 -2.735", "O 2.122 -0.269 -1.866", "O 3.276 0.086 0.620", "O -2.103 1.721 -1.928", "O 0.815 -0.956 0.892", "H -1.748 2.456 1.333", "H -2.791 1.229 1.648", "H 0.943 0.790 -0.867", "H -0.496 1.616 -0.991", "H -1.360 -1.928 0.220", "H -2.631 -0.821 0.270", "H -0.651 1.395 3.053", "H 0.325 -1.697 3.894", "H 2.235 -0.322 3.449", "H 0.616 0.379 5.087", "H -0.984 -0.989 -3.188", "H -2.257 -0.752 -4.044", "H -2.442 1.644 0.081", "H 3.105 -0.039 -0.341", "H 4.012 -0.508 0.832", "H 0.670 2.120 0.085", "H -2.198 2.422 -2.589", "H -2.069 0.870 -2.437", "H 0.923 -1.643 -0.111", "H 1.728 -0.574 1.000"], "intermediate 2": ["N 0.092 -1.615 0.843", "Si 1.039 -0.540 -0.157", "N 2.109 -0.080 1.457", "N -0.140 -0.925 -1.676", "N 2.438 -1.056 -1.037", "Si 4.127 -1.172 -0.680", "O -1.807 -0.102 2.275", "O -3.284 1.571 -0.605", "S -3.861 0.221 -0.508", "O -5.217 0.138 -1.029", "O -2.958 -0.793 -1.062", "O -4.019 -0.093 1.032", "O -0.503 2.309 1.985", "O 0.626 1.075 -0.185", "O -1.030 2.027 -2.072", "H -0.490 -2.312 0.381", "H -3.101 -0.088 1.524", "H 2.615 -0.857 1.896", "H 2.788 0.669 1.290", "H -1.140 -0.782 -1.443", "H -0.056 -1.895 -1.998", "H 2.243 -1.381 -1.984", "H 4.715 0.150 -0.330", "H 4.394 -2.070 0.476", "H 4.808 -1.708 -1.882", "H -1.150 -0.654 1.765", "H 0.558 -2.065 1.631", "H 0.056 -0.334 -2.490", "H -1.417 0.807 2.261", "H -1.083 3.013 1.657", "H -0.057 1.949 1.180", "H -0.944 2.985 -2.185", "H 0.055 1.425 -0.918", "H 1.478 0.284 2.179", "H -1.883 1.897 -1.592"], "saddle 3": ["N -0.329 -0.245 3.317", "Si 0.149 -0.519 1.418", "N -1.307 0.375 0.926", "N 0.616 -0.676 -0.489", "N 0.120 -2.232 1.631", "Si 0.270 -3.594 0.567", "O 1.494 0.383 1.738", "O -0.706 2.767 0.223", "S -0.526 2.886 -1.324", "O 0.663 2.069 -1.673", "O -1.731 2.324 -1.949", "O -0.330 4.299 -1.594", "O -1.880 -0.459 -2.166", "O 2.942 1.691 -0.174", "O 0.426 0.155 -3.798", "H -0.425 0.753 3.534", "H -1.205 -0.695 3.605", "H -2.035 0.475 1.636", "H -0.967 1.742 0.535", "H 1.496 -1.173 -0.656", "H 0.741 0.257 -0.910", "H -0.070 -2.539 2.585", "H 1.609 -3.652 -0.078", "H 0.063 -4.816 1.379", "H -0.732 -3.551 -0.530", "H -0.374 -0.252 -3.412", "H 0.404 -0.598 3.942", "H -0.108 -1.114 -1.073", "H 2.043 0.794 1.026", "H -1.946 0.522 -2.123", "H -2.739 -0.762 -2.495", "H 3.335 2.492 0.204", "H 2.198 2.006 -0.735", "H -1.766 -0.002 0.090", "H 0.606 0.887 -3.176"], "intermediate 3": ["N -0.058 0.261 2.804", "Si 0.618 -0.320 1.067", "N -1.091 -0.056 0.389", "N 1.141 -0.761 -0.769", "N 1.004 -1.878 1.658", "Si 1.687 -3.317 0.954", "O 1.631 0.968 1.093", "O 0.063 3.880 -2.450", "S 0.249 2.715 -1.578", "O -0.923 2.554 -0.656", "O 0.367 1.458 -2.387", "O 1.489 2.854 -0.760", "O -1.763 0.169 -3.441", "O -1.450 -1.911 -1.726", "O -0.888 2.964 2.075", "H -0.429 1.227 2.709", "H -0.794 -0.318 3.223", "H -1.840 -0.096 1.089", "H -1.155 0.894 -0.054", "H 0.646 -1.558 -1.189", "H 2.148 -0.935 -0.852", "H 0.821 -2.010 2.654", "H 3.027 -3.054 0.370", "H 1.801 -4.318 2.038", "H 0.829 -3.850 -0.134", "H -1.773 3.280 2.312", "H 0.702 0.312 3.490", "H 0.942 0.039 -1.409", "H 1.660 1.645 0.360", "H -1.000 0.703 -3.100", "H -1.576 0.030 -4.381", "H -1.632 -1.245 -2.438", "H -2.226 -2.491 -1.701", "H -1.336 -0.755 -0.349", "H -0.890 2.919 1.090"], "saddle 4": ["N 0.166 -0.783 2.124", "Si 0.198 -1.140 0.233", "N -1.237 0.131 0.174", "N 0.633 -0.442 -1.495", "N -0.744 -2.543 -0.021", "Si -0.190 -4.183 -0.118", "O 1.716 -1.851 0.365", "O -0.935 3.143 -2.188", "S 0.056 3.294 -1.090", "O 0.541 4.679 -1.004", "O -0.594 2.893 0.202", "O 1.202 2.360 -1.348", "O -1.955 0.633 -2.605", "O 2.197 0.895 0.705", "O 0.503 2.092 2.548", "H 0.242 0.219 2.389", "H -0.705 -1.128 2.545", "H -1.959 -0.061 0.877", "H -0.953 1.127 0.312", "H 1.421 -0.959 -1.895", "H 0.889 0.568 -1.509", "H -1.749 -2.427 -0.145", "H 0.468 -4.634 1.134", "H -1.387 -5.027 -0.356", "H 0.770 -4.394 -1.231", "H 0.115 2.537 1.754", "H 0.931 -1.274 2.596", "H -0.155 -0.529 -2.151", "H 2.428 -1.208 0.517", "H -2.888 0.697 -2.857", "H -1.641 1.567 -2.507", "H 1.910 1.354 1.518", "H 1.972 1.538 -0.007", "H -1.715 0.134 -0.747", "H 0.450 2.724 3.279"], "intermediate 4": ["N -0.263 -1.545 2.185", "Si -0.072 -1.262 0.241", "N -1.756 -0.267 0.288", "N 0.014 -0.771 -1.647", "N 1.544 -1.991 0.220", "Si 3.060 -1.302 0.636", "O -1.000 -2.659 -0.097", "O -0.233 3.757 0.113", "S -0.276 3.011 -1.172", "O -1.528 2.196 -1.211", "O -0.205 3.918 -2.322", "O 0.898 2.059 -1.212", "O -2.403 0.370 -3.034", "O 0.730 0.372 0.675", "O -0.286 2.110 2.289", "H 0.230 -0.866 2.776", "H -1.227 -1.586 2.531", "H -2.087 -0.037 1.229", "H -1.708 0.639 -0.217", "H 0.543 0.091 -1.834", "H -0.892 -0.637 -2.123", "H 1.599 -2.948 -0.125", "H 3.120 -0.806 2.038", "H 4.088 -2.369 0.493", "H 3.480 -0.167 -0.233", "H 0.307 2.446 2.978", "H 0.155 -2.455 2.399", "H 0.497 -1.525 -2.141", "H -0.524 -3.499 -0.066", "H -2.162 0.599 -3.944", "H -2.087 1.128 -2.487", "H 0.365 0.949 1.428", "H 0.882 1.048 -0.088", "H -2.505 -0.813 -0.148", "H -0.296 2.809 1.583"], "saddle 5": ["N -0.381 -1.386 2.111", "Si -0.042 -1.193 0.166", "N -1.684 -0.103 0.127", "N 0.208 -0.704 -1.721", "N 1.455 -2.153 0.227", "Si 3.033 -1.599 0.607", "O -1.105 -2.493 -0.222", "O -0.642 2.109 -2.345", "S -0.053 2.902 -1.241", "O 0.284 4.258 -1.657", "O -0.942 2.867 -0.058", "O 1.265 2.204 -0.844", "O -2.916 0.562 -2.527", "O 0.894 0.294 0.579", "O -0.108 1.958 2.440", "H -0.792 -0.578 2.591", "H -1.007 -2.179 2.280", "H -2.377 -0.437 0.802", "H -1.530 0.895 0.322", "H -0.156 0.208 -2.037", "H -0.228 -1.417 -2.312", "H 1.396 -3.140 -0.014", "H 3.158 -1.029 1.978", "H 3.951 -2.771 0.534", "H 3.563 -0.571 -0.331", "H -0.405 2.475 1.657", "H 0.493 -1.598 2.601", "H 1.205 -0.712 -1.952", "H -0.695 -3.366 -0.272", "H -3.732 1.057 -2.362", "H -2.198 1.233 -2.483", "H 0.643 0.772 1.411", "H 1.097 1.228 -0.178", "H -2.164 -0.127 -0.786", "H 0.511 2.535 2.911"], "intermediate 5": ["N -1.269 1.254 -1.591", "Si -0.103 -0.194 -0.877", "N -1.568 -0.527 0.432", "N 0.880 -1.630 0.047", "N 1.213 0.113 -2.036", "Si 2.471 1.261 -1.840", "O -0.943 -1.356 -1.871", "O 1.766 0.457 2.455", "S 0.655 -0.009 3.486", "O -0.011 -1.169 2.872", "O 1.393 -0.333 4.694", "O -0.274 1.116 3.651", "O -1.699 -3.818 -0.982", "O 0.586 0.941 0.265", "O -1.162 2.643 1.489", "H -2.128 0.878 -2.003", "H -1.550 1.973 -0.916", "H -2.171 -1.304 0.151", "H -2.183 0.280 0.570", "H 0.745 -2.529 -0.422", "H 1.883 -1.432 0.014", "H -0.911 3.569 1.625", "H 3.374 1.004 -0.683", "H 3.321 1.206 -3.065", "H 1.995 2.666 -1.706", "H 1.271 -0.458 -2.877", "H -0.772 1.739 -2.343", "H 0.644 -1.766 1.040", "H 0.001 1.670 0.573", "H -2.617 -3.952 -1.260", "H -1.452 -2.931 -1.342", "H 1.335 0.646 1.530", "H -0.916 2.184 2.324", "H -1.201 -0.754 1.368", "H -0.605 -1.438 -2.773"], "saddle 6": ["N -0.231 2.354 -1.432", "Si -0.583 1.568 0.358", "N 1.252 0.866 0.300", "N -0.772 0.759 2.169", "N -1.167 0.048 -0.389", "Si -2.726 -0.259 -1.014", "O 0.139 2.992 1.084", "O 1.625 -3.915 2.686", "S 2.008 -2.766 1.612", "O 0.986 -1.731 1.747", "O 3.329 -2.363 2.047", "O 1.976 -3.415 0.303", "O 1.489 0.158 -2.562", "O -2.208 2.178 0.410", "O 0.788 -2.435 -2.010", "H 0.286 3.236 -1.391", "H -1.118 2.552 -1.902", "H 1.553 0.648 -0.663", "H 1.923 1.530 0.691", "H -0.402 1.346 2.922", "H -1.766 0.616 2.361", "H 0.741 -4.282 2.496", "H -3.820 -0.302 -0.001", "H -2.691 -1.606 -1.658", "H -3.172 0.704 -2.062", "H -0.505 -0.712 -0.525", "H 0.290 1.712 -2.043", "H -0.325 -0.160 2.250", "H -0.487 3.544 1.571", "H 2.307 0.129 -3.079", "H 1.245 -0.787 -2.397", "H -0.168 -2.579 -1.944", "H -2.299 3.139 0.396", "H 1.346 -0.012 0.828", "H 1.158 -2.758 -1.158"], "intermediate 6": ["N 1.155 1.028 -0.544", "Si 1.050 0.013 1.108", "N 1.780 -1.537 0.185", "N 0.185 1.588 1.900", "N -0.713 -0.573 0.524", "Si -1.679 -1.570 1.674", "O 0.848 -0.936 2.526", "O -0.694 -2.050 -1.853", "S -0.009 -1.468 -3.045", "O 0.182 -2.498 -4.081", "O 1.321 -0.935 -2.598", "O -0.825 -0.341 -3.582", "O -2.203 1.922 0.163", "O 2.610 0.639 1.474", "O -1.164 2.017 -2.325", "H 1.291 0.422 -1.379", "H 0.338 1.606 -0.776", "H 1.714 -1.506 -0.849", "H 1.338 -2.412 0.484", "H -0.689 1.889 1.441", "H 0.819 2.393 1.887", "H -0.673 -1.100 -0.383", "H -1.025 -2.874 1.882", "H -1.922 -0.814 2.915", "H -2.975 -1.785 0.983", "H -1.298 0.254 0.294", "H 1.959 1.661 -0.508", "H -0.047 1.425 2.884", "H 1.164 -0.563 3.359", "H -3.157 1.760 0.189", "H -1.961 1.998 -0.796", "H 3.054 0.203 2.214", "H -1.500 2.630 -2.994", "H 2.774 -1.630 0.415", "H -1.050 1.144 -2.788"], "saddle 7": ["N -0.572 -0.366 -1.291", "Si 0.044 1.250 -0.476", "N 0.510 2.732 0.658", "N 1.142 0.156 0.621", "N -1.431 0.463 1.788", "Si -2.890 1.406 1.957", "O 1.095 1.717 -1.652", "O 3.355 -0.712 -0.871", "S 2.853 -1.262 -2.163", "O 1.632 -2.092 -1.877", "O 3.881 -2.077 -2.826", "O 2.432 -0.127 -3.040", "O 0.879 -2.953 0.569", "O -1.416 2.025 -0.704", "O -1.766 -2.306 0.563", "H -1.192 -0.942 -0.691", "H -1.094 -0.165 -2.150", "H 1.520 2.815 0.820", "H 0.215 3.608 0.213", "H 1.429 0.583 1.507", "H 2.027 -0.084 0.107", "H -1.610 -0.522 1.562", "H -3.662 1.068 3.185", "H -2.529 2.841 2.041", "H -3.757 1.143 0.787", "H -0.822 0.482 2.610", "H 0.203 -1.006 -1.571", "H 0.734 -0.751 0.878", "H 1.579 1.044 -2.203", "H 1.222 -3.830 0.797", "H 1.249 -2.737 -0.324", "H -2.133 1.563 -1.158", "H -2.332 -2.993 0.181", "H 0.059 2.714 1.579", "H -0.853 -2.687 0.578"], "the products' complex": ["N 0.706 1.801 -1.357", "Si -0.418 1.114 -0.042", "N -1.923 1.693 -1.116", "N 1.145 0.534 0.885", "N 0.156 -0.965 3.212", "Si -1.380 -0.442 3.830", "O -1.039 -0.391 -0.158", "O 3.149 -2.277 -2.894", "S 2.146 -1.458 -2.193", "O 2.382 -0.007 -2.470", "O 2.256 -1.668 -0.710", "O 0.770 -1.817 -2.632", "O -1.091 0.061 -3.382", "O -0.712 2.187 1.175", "O 0.171 -2.659 0.637", "H 0.237 2.256 -2.147", "H 1.334 2.510 -0.956", "H -1.973 2.699 -1.311", "H -1.863 1.195 -2.024", "H 1.677 -0.187 0.362", "H 0.862 0.089 1.791", "H 0.149 -1.794 2.610", "H -1.987 -1.355 4.840", "H -1.197 0.883 4.471", "H -2.317 -0.334 2.689", "H 0.914 -1.054 3.891", "H 1.347 1.067 -1.789", "H 1.795 1.291 1.119", "H -0.596 -1.208 0.193", "H -0.392 -0.588 -3.117", "H -0.732 0.509 -4.162", "H -1.502 2.746 1.145", "H -0.238 -3.417 0.193", "H -2.817 1.428 -0.688", "H 0.982 -2.442 0.104"], "saddle 8": ["N -2.200 -1.773 1.169", "Si -1.009 -0.898 0.322", "N 0.287 -1.311 1.736", "N -2.307 -0.519 -1.114", "N -0.842 0.872 0.643", "Si -1.681 1.585 2.039", "O 1.503 1.736 0.386", "O 0.178 -0.384 -3.162", "S 0.421 1.082 -2.998", "O 0.574 1.724 -4.311", "O -0.716 1.669 -2.238", "O 1.683 1.267 -2.194", "O 3.130 -0.116 1.323", "O 0.076 -1.505 -0.767", "O 2.835 -1.093 -1.167", "H -3.146 -1.918 0.827", "H 1.609 1.616 -0.612", "H 0.483 -2.318 1.747", "H 1.198 -0.853 1.605", "H -3.194 -0.141 -0.764", "H -2.538 -1.358 -1.656", "H -1.105 1.390 -0.211", "H -3.148 1.489 1.870", "H -1.254 0.846 3.246", "H -1.271 3.004 2.126", "H 0.423 1.287 0.603", "H -2.035 -2.269 2.039", "H -1.931 0.180 -1.776", "H 2.176 1.123 0.808", "H 3.223 -0.530 0.424", "H 4.025 0.098 1.627", "H 2.567 -0.265 -1.627", "H 1.966 -1.469 -0.918", "H -0.023 -1.073 2.684", "H 0.044 -1.173 -1.708"], "intermediate 7": ["N -2.361 -1.723 1.246", "Si -1.041 -1.136 0.357", "N 0.163 -1.848 1.727", "N -2.271 -0.405 -0.976", "N -0.434 0.582 0.703", "Si -1.391 1.612 1.856", "O 2.371 2.825 -0.436", "O 0.107 -0.565 -3.101", "S 0.470 0.880 -2.980", "O 0.327 1.556 -4.277", "O -0.439 1.506 -1.965", "O 1.876 0.990 -2.485", "O 2.314 0.622 1.354", "O -0.094 -1.843 -0.786", "O 2.716 -0.994 -0.780", "H -3.327 -1.654 0.941", "H 2.176 2.240 -1.201", "H 0.109 -2.873 1.747", "H 1.147 -1.622 1.551", "H -3.096 0.056 -0.576", "H -2.628 -1.146 -1.589", "H -0.358 1.070 -0.226", "H -2.763 1.685 1.320", "H -1.334 0.935 3.165", "H -0.732 2.932 1.881", "H 0.561 0.563 1.041", "H -2.278 -2.265 2.102", "H -1.805 0.295 -1.582", "H 2.411 2.200 0.315", "H 2.601 -0.024 0.654", "H 2.750 0.355 2.176", "H 2.465 -0.296 -1.435", "H 1.907 -1.536 -0.719", "H -0.043 -1.531 2.681", "H -0.075 -1.444 -1.703"], "held point 1": ["N -2.401 -0.016 -1.014", "Si -0.900 -1.006 -0.759", "N -0.821 -1.037 1.054", "N -1.175 -2.487 -1.473", "N 1.953 -2.434 0.464", "Si 2.921 -2.451 -0.962", "O 0.340 -0.194 -1.342", "O 2.391 2.545 2.063", "S 1.358 1.716 1.437", "O 0.000 2.291 1.681", "O 1.394 0.321 1.959", "O 1.584 1.657 -0.053", "O -2.254 0.915 2.461", "O 0.454 3.277 -1.970", "O -1.757 2.559 -0.431", "H -3.212 -0.309 -0.451", "H -2.206 1.015 -0.781", "H -0.885 -1.995 1.419", "H 0.088 -0.631 1.412", "H -1.444 1.466 2.350", "H -2.105 -2.892 -1.559", "H 1.790 -3.300 0.976", "H 2.162 -3.036 -2.098", "H 4.176 -3.248 -0.839", "H 3.291 -1.052 -1.279", "H 2.075 -1.654 1.112", "H -2.707 -0.037 -1.996", "H -0.436 -3.172 -1.608", "H 0.953 2.809 -1.261", "H -2.316 0.739 3.412", "H 0.847 0.520 -0.829", "H 0.703 4.210 -1.884", "H -1.173 2.491 0.362", "H -1.550 -0.463 1.547", "H -1.134 2.883 -1.121"]}, "notes_on_the_results": {"doubts": ["For saddle 6: the surface is so flat that the vibrations don't confirm it as a saddle.", "Another path's highest level is nearly as low, and its barrier differs by over 10 kJ/mol. Which of the two is taken is uncertain."]}, "run_times": ["search by a learned potential (OrbMol-v2) plus a model of solvation (35 atoms): 827 s on 32 vCPUs (AMD EPYC).", "convergence of saddles, with the descents to their ends, by B3LYP-D4 in C-PCM water, in PySCF, 13 runs (35 atoms): 314 to 3,168 s each on 16 vCPUs (AMD EPYC, Intel Xeon).", "relaxation of the lowest candidates by B3LYP-D4 in C-PCM water, in PySCF, 9 runs (35 atoms): 664 to 1,278 s each on 16 vCPUs (AMD EPYC, Intel Xeon).", "vibrations by B3LYP-D4 in C-PCM water, in PySCF, 18 runs (35 atoms): 1,054 to 1,826 s each on 32 vCPUs (AMD EPYC, Intel Xeon).", "def2-TZVPD single points in PySCF, in four functionals in SMD water, and in ωB97M-V also in C-PCM and a vacuum, 19 runs (35 atoms): 1,010 to 1,461 s each on 8 vCPUs (AMD EPYC, Intel Xeon).", "search by a learned potential (OrbMol-v2) plus a model of solvation, 3 runs (12 to 19 atoms): 99 to 861 s each on 16 vCPUs (AMD EPYC).", "relaxation of the lowest candidates by B3LYP-D4 in C-PCM water, in PySCF, 4 runs (3 to 16 atoms): 17 to 183 s each on 4 vCPUs (AMD EPYC, Intel Xeon).", "vibrations by B3LYP-D4 in C-PCM water, in PySCF, 2 runs (16 to 19 atoms): 174 to 285 s each on 16 vCPUs (AMD EPYC, Intel Xeon).", "relaxation of the lowest candidates by B3LYP-D4 in C-PCM water, in PySCF (19 atoms): 231 s on 8 vCPUs (AMD EPYC).", "search by a learned potential (OrbMol-v2) plus a model of solvation, 2 runs (3 to 7 atoms): 10 to 22 s each on 4 vCPUs (AMD EPYC).", "vibrations by B3LYP-D4 in C-PCM water, in PySCF, 3 runs (3 to 12 atoms): 7 to 191 s each on 4 vCPUs (AMD EPYC).", "def2-TZVPD single points in PySCF, in four functionals in SMD water, and in ωB97M-V also in C-PCM and a vacuum, 5 runs (3 to 19 atoms): 18 to 340 s each on 4 vCPUs (AMD EPYC)."]}